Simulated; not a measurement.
{"formula": "Fr2TmAgCl6", "space_group": "Fm-3m", "property": "electric field gradients and quadrupole couplings", "method": {"name": "r²SCAN+rVV10", "program": "our DFT code", "known_error": "In our tests on 74 crystals, 83 quadrupole couplings of various elements lay typically 10% from the measured ones, and within 25% four times in five, though small ones can be far off."}, "notes": ["The gradients are for atoms at rest. Vzz is the tensor's principal value of largest size. A coupling is the size of eQVzz/h, for the isotope's tabulated quadrupole moment Q (Stone, IAEA, INDC(NDS)-0833, 2021).", "Any hyperfine field from the 4f moments of Tm is left out.", "The values leave out spin–orbit coupling.", "The remaining notes are on the crystal's structure and ground state.", "Nearly all the compounds of Fr from which the hull is built are copies of like elements' compounds, so a missing competing phase is likelier than usual.", "Tm is calculated as trivalent, with its 4f electrons held in the core, so their moment and levels are left out. Its PAW file is pslibrary's, regenerated with an added f projector that was set by agreement with VASP.", "Tm's empty 4f level may really lie below the conduction band, and narrow the gap.", "r²SCAN+rVV10 puts Cu's and Ag's filled d levels too high, so such a compound's gap is typically 1 to 2 eV too narrow, and can close.", "The ground state's values with spin–orbit coupling are our DFT code's without it, plus the changes that VASP finds in r²SCAN, since our DFT code can't add it with our PAW files that hold 4f electrons in the core."], "values": {"sites": {"Fr": {"Vzz_1e21_V_per_m2": 0.0}, "Ag": {"Vzz_1e21_V_per_m2": 0.0}, "Tm": {"Vzz_1e21_V_per_m2": 0.0}, "Cl": {"Vzz_1e21_V_per_m2": 6.19, "asymmetry": 0.0, "Vzz_axis": "along ⟨100⟩ (along its bonds to Ag and Tm)", "isotope": "35Cl", "quadrupole_coupling_size_MHz": 12.2, "highest_NQR_line_MHz": 6.11}}}, "structure": {"cell": {"a": 10.606}, "sites": [["Fr", "8c", 0.25, 0.25, 0.25], ["Ag", "4a", 0, 0, 0], ["Tm", "4b", 0.5, 0.5, 0.5], ["Cl", "24e", 0.2565, 0, 0]], "relaxed_in": "r²SCAN+rVV10", "starting_structure": "a guess, made by putting other elements into another crystal's structure, with its cell estimated from like compounds, by learned potentials and a fit to DFT's volumes"}, "ground_state": {"method": "r²SCAN+rVV10", "program": "our DFT code", "energy_above_hull_meV_per_atom": 0, "magnetic_order_without_4f_moments": "none"}, "notes_on_the_results": {"notes": ["Among the atoms of Cl, Vzz lies along 3 different directions.", "By Löwdin's projections, Cl's p orbital along the axis of Vzz holds 1.79 electrons, and the two across it 1.90 each on average. These counts move charge from anions to cations, so they compare only between sites with like neighbours, and to about 0.03 electron. In our tests an imbalance of under 0.2 electron followed the gradient poorly."]}, "run_times": {"this_property": ["Our DFT code, r²SCAN+rVV10 single point with electric field gradients (10 atoms, 5×5×5 k-mesh): 23 s on 4 vCPUs (Intel Xeon).", "Our DFT code, r²SCAN+rVV10 single point (10 atoms, 5×5×5 k-mesh): 25 s on 4 vCPUs (Intel Xeon).", "Together these used 3.2 vCPU-minutes."]}}